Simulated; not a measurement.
{"formula": "Ra3Tc2O7", "space_group": "I4/mmm", "property": "electric field gradients and quadrupole couplings", "method": {"name": "r²SCAN", "program": "dft", "known_error": "In our tests on 74 crystals, none a known magnet or with a U, 83 quadrupole couplings lay typically 10% from the measured ones, but small ones can be far off, and in four salts with nearly degenerate d orbitals Fe's Mössbauer splittings were mostly 1.6 to 3 times too large."}, "notes": ["The gradients are for atoms at rest. Vzz is the tensor's principal value of largest size. A coupling is the size of eQVzz/h, for the isotope's tabulated quadrupole moment Q (Stone, IAEA, INDC(NDS)-0833, 2021). A site's number counts its element's sites in the structure's order.", "We haven't compared a gradient at Ra1 and Ra2 with measurement, so the known error doesn't cover it.", "The gradients are those of the magnetic state, whose order, uneven filling of the orbitals or slight distortion can give a site a gradient or an asymmetry that the structure's symmetry forbids. Where it makes a site's atoms differ, the largest is given. An NQR line leaves out the hyperfine field of that order, which would split it.", "The values leave out spin–orbit coupling.", "The remaining notes are on the crystal's structure and ground state.", "Nearly all the compounds of Ra from which the hull is built are copies of like elements' compounds, so a missing competing phase is likelier than usual.", "r²SCAN can choose the wrong magnetic order, or give one to a crystal that really has none."], "caution": "The crystal's structure or ground state is in some doubt; see the notes after the results.", "structure": {"cell": {"a": 4.083, "c": 22.07}, "sites": [["Ra", "2a", 0, 0, 0], ["Ra", "4e", 0, 0, 0.1838], ["Tc", "4e", 0, 0, 0.4061], ["O", "2b", 0, 0, 0.5], ["O", "4e", 0, 0, 0.315], ["O", "8g", 0, 0.5, 0.0946]], "relaxed_in": "r²SCAN", "starting_structure": "a guess, made by putting other elements into another crystal's structure, with its cell estimated from like compounds, by learned potentials and a fit to DFT's volumes"}, "values": {"sites": {"Ra1": {"Vzz_1e21_V_per_m2": 4.57, "asymmetry": 0.0}, "Ra2": {"Vzz_1e21_V_per_m2": 4.24, "asymmetry": 0.01}, "Tc": {"Vzz_1e21_V_per_m2": -5.0, "asymmetry": 0.0, "isotope": "99Tc", "quadrupole_coupling_size_MHz": 15.6, "highest_NQR_line_MHz": 2.6}, "O1": {"Vzz_1e21_V_per_m2": 7.82, "asymmetry": 0.0, "Vzz_axis": "along c (towards a neighbouring Tc)", "isotope": "17O", "quadrupole_coupling_size_MHz": 4.84, "highest_NQR_line_MHz": 1.45}, "O2": {"Vzz_1e21_V_per_m2": 6.18, "asymmetry": 0.0, "Vzz_axis": "along c (towards a neighbouring Tc)", "isotope": "17O", "quadrupole_coupling_size_MHz": 3.82, "highest_NQR_line_MHz": 1.15}, "O3": {"Vzz_1e21_V_per_m2": 8.83, "asymmetry": 0.05, "Vzz_axis": "at right angles to c (towards a neighbouring Tc)", "isotope": "17O", "quadrupole_coupling_size_MHz": 5.47, "highest_NQR_line_MHz": 1.64}}}, "ground_state": {"method": "r²SCAN", "program": "dft", "energy_above_hull_meV_per_atom": 7, "magnetic_order": "antiferromagnetic"}, "notes_on_the_results": {"notes": ["By Löwdin's projections, O1's p orbital along the axis of Vzz holds 1.54 electrons, and the two across it 1.72 each on average; O2's p orbital along the axis of Vzz holds 1.55 electrons, and the two across it 1.71 each on average; O3's p orbital along the axis of Vzz holds 1.52 electrons, and the two across it 1.72 each on average. These counts move charge from anions to cations, so they compare only between sites with like neighbours, and to about 0.03 electron. In our tests such counts followed large changes of a gradient, but not always those of about 10%.", "The remaining notes are on the crystal's structure and ground state.", "Without a U, the gap in r²SCAN of a compound with moments on an open d shell can be several times too narrow."]}, "run_times": {"this_property": ["r²SCAN single point with electric field gradients (24 atoms, 100 k-points, spin-polarised): 13 s on 16 vCPUs (AMD EPYC).", "r²SCAN single point (24 atoms, 100 k-points, spin-polarised): 42 s on 16 vCPUs (Intel Xeon).", "Together these used 15 vCPU-minutes."]}}